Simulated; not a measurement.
{"material": "amorphous Hf₀.₈B₀.₂O₁.₉ on Si", "family": "amorphous insulators on silicon, germanium and other cubic channels", "design": {"channel": "Si", "host": "Hf", "guest": "B", "share": 0.2, "nitrogen": 0}, "what": "one periodic stack of amorphous Hf₀.₈B₀.₂O₁.₉ and Si(001), with two interfaces", "formula": "Hf32B8O92Si88", "method": "A stack is periodic, with two abrupt interfaces on Si(001), and has no native oxide, interlayer, hydrogen or fixed charge. The insulator has just enough extra anions to take the electrons of the faces' cut bonds. The insulator was melted and quenched between the faces by the learned potential PET-MAD, with every mass set to 25 u, under restraints that keep the channel whole, its back bonds free of anions, the anions apart and the film unpolarised. Then r²SCAN relaxed it for up to about eight steps at one k-point, with the channel's inner planes held, and lined up the two sides by the potentials at their atoms. The insulator's edges are medians over 6 cells of the glass alone, which PET-MAD quenched and r²SCAN relaxed. They are from PBE0 with 1/ε∞ of exact exchange, in one snapshot of PET-MAD's zero-point and 300 K vibrations. The channel's edges are HSE06's at r²SCAN's lattice, with the valence edge raised as spin–orbit coupling raises r²SCAN's. The code is our DFT code, but for the channel's lattice and spin–orbit shift and the glass's ε∞, which are VASP's.", "check_against_measurements": {"summary": "This method failed its check, against internal photoemission from one group on 12 channels and photoemission from seven groups on silicon. Between channels, a change in the insulator's conduction edge over the channel's valence edge was 0.68 eV off (root mean square), where 0.5 was allowed and predicting no change gives 0.70. A change of insulator was 0.69 eV off for electrons, against 0.64, and 0.87 for holes, against 0.92. Without silica, both were about twice as far off as predicting no change. Against internal photoemission, the conduction edges of insulators other than silica lay 0.5 eV too low on silicon, on average, and 0.5 eV too high on germanium. Barriers for holes were 0.7 eV too high on average, and Al₂O₃'s and HfO₂'s on silicon 0.9 to 2.3 eV too high. Nine of the alloy channels weren't compared, SiGe among them. The channel's gap, which the barrier for electrons subtracts, is unchecked, as are the density, the permittivity and the bonds.", "properties": {}}, "caveats": ["The potential feels no long-range field, and it sets where the ions near the interface end up, and so the interface's dipole. Melting eight pairs again in r²SCAN moved their mean barriers by up to 0.7 eV, and the standard errors leave that out.", "A stack has a gap if r²SCAN gives it over 0.3 eV at its one k-point. The others are averaged in, and the mean is unsound if they are the majority.", "By our own rule, a cell is partly crystallised if its cations' strongest Bragg peak is over half a perfect crystal's. Glassy ones have 0.15 to 0.4 of it, and some lie between.", "The hybrid's gaps of these glasses can miss those of real films by about 2 eV either way. Silica's is 9.9 eV against a measured 8.9 (Afanas'ev and Stesmans, 2000)."], "against_photoemission": "This very pair wasn't compared. In the check's HfO₂ on Si, the insulator's conduction edge over the channel's valence edge is 0.65 eV below the median of 3 series of measurements (whose values span 0.1 eV), and the barrier for holes is 1.12 eV above the median of 6 series of measurements (whose values span 0.6 eV). In the check's Hf₀.₉Si₀.₁O₂ on Si, the insulator's conduction edge over the channel's valence edge is 0.25 eV below one group's measured value, and the barrier for holes is 0.63 eV above one group's measured value. This design may miss by another amount.", "this_stack": {"electron_barrier_ev": 1.623, "hole_barrier_ev": 3.582, "r2scan_gap_at_one_k_point_ev": 1.288}, "mean_of_all_stacks": {"electron_barrier_ev": 1.719, "hole_barrier_ev": 3.484, "percent_with_a_gap": 80.0}, "partly_crystallised": false, "strongest_bragg_peak_of_the_cations": 0.362, "mean_atom_of_the_channel_faces": {"bonds_to_insulator_anions": 2.0, "bonds_to_insulator_cations": 0.0, "bonds_along_the_face": 0.0, "share_with_under_four_bonds": 0.0}, "largest_force_left_ev_angstrom": 0.116, "quench_ps": 13.8, "structure_from_learned_potential": {"lattice_angstrom": [[10.88, 0.0, 0.0], [0.0, 10.88, 0.0], [0.0, 0.0, 31.263]], "sites_fractional": [["Si", 0.9807, 0.9804, 0.4346], ["Si", 0.2738, 0.2834, 0.4395], ["Si", 0.9667, 0.4822, 0.4361], ["Si", 0.2667, 0.7683, 0.4285], ["Si", 0.4685, 0.984, 0.4385], ["Si", 0.7677, 0.268, 0.4339], ["Si", 0.4794, 0.4929, 0.4367], ["Si", 0.7694, 0.7741, 0.4355], ["Si", 0.1237, 0.3807, 0.3958], ["Si", 0.3717, 0.1326, 0.3949], ["Si", 0.1217, 0.878, 0.3896], ["Si", 0.3766, 0.6247, 0.3891], ["Si", 0.6221, 0.3792, 0.3937], ["Si", 0.8759, 0.1258, 0.3918], ["Si", 0.6203, 0.8815, 0.3954], ["Si", 0.8679, 0.6257, 0.3913], ["Si", 0.0039, 0.2515, 0.3496], ["Si", 0.2505, 0.0054, 0.3488], ["Si", 0.9985, 0.7481, 0.3479], ["Si", 0.2468, 0.4996, 0.3484], ["Si", 0.5004, 0.2506, 0.3496], ["Si", 0.7481, 0.0008, 0.3492], ["Si", 0.5043, 0.7524, 0.3486], ["Si", 0.7457, 0.4996, 0.3481], ["Si", 0.125, 0.125, 0.3045], ["Si", 0.375, 0.375, 0.3045], ["Si", 0.125, 0.625, 0.3045], ["Si", 0.375, 0.875, 0.3045], ["Si", 0.625, 0.125, 0.3045], ["Si", 0.875, 0.375, 0.3045], ["Si", 0.625, 0.625, 0.3045], ["Si", 0.875, 0.875, 0.3045], ["Si", 0.0, 0.0, 0.261], ["Si", 0.25, 0.25, 0.261], ["Si", 0.0, 0.5, 0.261], ["Si", 0.25, 0.75, 0.261], ["Si", 0.5, 0.0, 0.261], ["Si", 0.75, 0.25, 0.261], ["Si", 0.5, 0.5, 0.261], ["Si", 0.75, 0.75, 0.261], ["Si", 0.125, 0.375, 0.2175], ["Si", 0.375, 0.125, 0.2175], ["Si", 0.125, 0.875, 0.2175], ["Si", 0.375, 0.625, 0.2175], ["Si", 0.625, 0.375, 0.2175], ["Si", 0.875, 0.125, 0.2175], ["Si", 0.625, 0.875, 0.2175], ["Si", 0.875, 0.625, 0.2175], ["Si", 0.0, 0.25, 0.174], ["Si", 0.25, 0.0, 0.174], ["Si", 0.0, 0.75, 0.174], ["Si", 0.25, 0.5, 0.174], ["Si", 0.5, 0.25, 0.174], ["Si", 0.75, 0.0, 0.174], ["Si", 0.5, 0.75, 0.174], ["Si", 0.75, 0.5, 0.174], ["Si", 0.125, 0.125, 0.1305], ["Si", 0.375, 0.375, 0.1305], ["Si", 0.125, 0.625, 0.1305], ["Si", 0.375, 0.875, 0.1305], ["Si", 0.625, 0.125, 0.1305], ["Si", 0.875, 0.375, 0.1305], ["Si", 0.625, 0.625, 0.1305], ["Si", 0.875, 0.875, 0.1305], ["Si", 0.0067, 0.9948, 0.0853], ["Si", 0.251, 0.2466, 0.087], ["Si", 0.0039, 0.4994, 0.0868], ["Si", 0.2509, 0.7461, 0.086], ["Si", 0.5061, 0.9959, 0.0871], ["Si", 0.755, 0.2423, 0.086], ["Si", 0.5089, 0.495, 0.0865], ["Si", 0.7478, 0.7484, 0.0864], ["Si", 0.1356, 0.3796, 0.0434], ["Si", 0.3745, 0.1134, 0.0452], ["Si", 0.1284, 0.8669, 0.0391], ["Si", 0.3834, 0.6216, 0.0449], ["Si", 0.6318, 0.3649, 0.0414], ["Si", 0.8822, 0.1181, 0.0414], ["Si", 0.6301, 0.8759, 0.0408], ["Si", 0.8706, 0.6181, 0.0442], ["Si", 0.9994, 0.2629, 0.0027], ["Si", 0.282, 0.9689, 0.9975], ["Si", 0.9742, 0.7573, 0.0006], ["Si", 0.289, 0.4782, 0.9992], ["Si", 0.4802, 0.255, 0.0032], ["Si", 0.7802, 0.9743, 0.9953], ["Si", 0.4882, 0.7591, 0.0004], ["Si", 0.7852, 0.4621, 0.9991], ["O", 0.694, 0.4805, 0.8539], ["O", 0.5182, 0.1883, 0.959], ["B", 0.1044, 0.6902, 0.9272], ["O", 0.8423, 0.872, 0.7362], ["Hf", 0.8939, 0.6459, 0.5226], ["Hf", 0.8433, 0.7097, 0.7128], ["O", 0.6775, 0.2745, 0.7968], ["O", 0.1365, 0.4992, 0.742], ["O", 0.5517, 0.587, 0.5821], ["O", 0.3813, 0.1536, 0.5705], ["Hf", 0.2248, 0.2395, 0.5491], ["Hf", 0.4648, 0.7171, 0.828], ["O", 0.9317, 0.6006, 0.5812], ["Hf", 0.183, 0.1796, 0.9131], ["Hf", 0.9169, 0.014, 0.7637], ["O", 0.4318, 0.5108, 0.8269], ["Hf", 0.7617, 0.9364, 0.6036], ["O", 0.8798, 0.8649, 0.9845], ["O", 0.268, 0.535, 0.9528], ["Hf", 0.9915, 0.7385, 0.6153], ["O", 0.3723, 0.6875, 0.8861], ["O", 0.8712, 0.3704, 0.4477], ["Hf", 0.3537, 0.8388, 0.6568], ["O", 0.5768, 0.1772, 0.8637], ["Hf", 0.508, 0.6304, 0.7311], ["O", 0.9759, 0.0541, 0.7073], ["O", 0.8213, 0.7614, 0.6432], ["O", 0.2138, 0.8256, 0.7097], ["O", 0.7601, 0.0813, 0.648], ["Hf", 0.5884, 0.674, 0.526], ["Hf", 0.4321, 0.9692, 0.5466], ["O", 0.6089, 0.7099, 0.8648], ["O", 0.4348, 0.7848, 0.5244], ["O", 0.3221, 0.8462, 0.834], ["O", 0.9349, 0.3455, 0.8869], ["O", 0.0121, 0.6702, 0.9583], ["O", 0.4066, 0.9866, 0.6836], ["Hf", 0.5676, 0.0623, 0.671], ["B", 0.1319, 0.7822, 0.6814], ["O", 0.379, 0.3596, 0.992], ["O", 0.7381, 0.537, 0.5313], ["O", 0.5694, 0.9144, 0.8123], ["B", 0.7874, 0.4544, 0.665], ["O", 0.3899, 0.874, 0.5984], ["Hf", 0.3119, 0.8834, 0.8977], ["O", 0.5521, 0.2883, 0.5637], ["O", 0.4978, 0.0237, 0.4877], ["O", 0.8902, 0.2379, 0.8206], ["O", 0.8996, 0.3685, 0.9881], ["O", 0.8811, 0.8705, 0.4446], ["O", 0.7178, 0.5135, 0.6333], ["O", 0.5568, 0.6874, 0.962], ["O", 0.1464, 0.5295, 0.6338], ["O", 0.7427, 0.73, 0.4858], ["O", 0.9893, 0.55, 0.4824], ["Hf", 0.7089, 0.1591, 0.5372], ["Hf", 0.2117, 0.129, 0.8113], ["B", 0.4835, 0.2135, 0.5908], ["O", 0.7328, 0.0265, 0.9497], ["O", 0.4962, 0.4543, 0.9024], ["O", 0.0276, 0.7126, 0.686], ["Hf", 0.0627, 0.4658, 0.6852], ["O", 0.8858, 0.522, 0.6815], ["B", 0.9601, 0.2611, 0.8566], ["O", 0.0668, 0.2092, 0.9609], ["O", 0.0196, 0.2989, 0.6742], ["O", 0.7622, 0.3396, 0.6753], ["O", 0.2266, 0.2403, 0.4867], ["O", 0.2033, 0.505, 0.8269], ["O", 0.6147, 0.8874, 0.6458], ["Hf", 0.0618, 0.5871, 0.7943], ["O", 0.6715, 0.6565, 0.6983], ["O", 0.8401, 0.197, 0.7507], ["Hf", 0.3029, 0.5111, 0.8887], ["O", 0.2345, 0.944, 0.5363], ["O", 0.6925, 0.7788, 0.5724], ["O", 0.6097, 0.6442, 0.7848], ["O", 0.0656, 0.1877, 0.8602], ["O", 0.604, 0.0297, 0.5698], ["B", 0.197, 0.5144, 0.5934], ["O", 0.4342, 0.2744, 0.8032], ["Hf", 0.5445, 0.1076, 0.7917], ["O", 0.2698, 0.325, 0.8958], ["Hf", 0.2401, 0.7581, 0.5314], ["O", 0.4145, 0.4799, 0.7339], ["O", 0.0268, 0.0228, 0.4813], ["O", 0.4822, 0.938, 0.9078], ["Hf", 0.6245, 0.5909, 0.9132], ["O", 0.7123, 0.2042, 0.4767], ["O", 0.2169, 0.3995, 0.5765], ["B", 0.6975, 0.9179, 0.8114], ["O", 0.8061, 0.6559, 0.8941], ["O", 0.7403, 0.0325, 0.7982], ["O", 0.224, 0.6179, 0.5707], ["O", 0.165, 0.7956, 0.924], ["O", 0.8824, 0.6236, 0.7672], ["O", 0.2154, 0.7077, 0.4727], ["Hf", 0.2518, 0.8672, 0.7748], ["O", 0.1944, 0.2772, 0.7787], ["Hf", 0.5572, 0.3651, 0.8462], ["Hf", 0.0277, 0.9849, 0.5433], ["O", 0.9353, 0.5529, 0.8397], ["O", 0.089, 0.1418, 0.5664], ["O", 0.9525, 0.9133, 0.6015], ["O", 0.1001, 0.002, 0.786], ["O", 0.2584, 0.0554, 0.8708], ["O", 0.1061, 0.5919, 0.899], ["O", 0.1661, 0.8003, 0.639], ["O", 0.3793, 0.8562, 0.9835], ["O", 0.4607, 0.6926, 0.6677], ["Hf", 0.7657, 0.6453, 0.8268], ["O", 0.5073, 0.198, 0.6324], ["O", 0.0375, 0.7828, 0.5398], ["O", 0.5849, 0.1089, 0.7307], ["O", 0.3942, 0.744, 0.7629], ["O", 0.7902, 0.2931, 0.567], ["O", 0.7585, 0.501, 0.9495], ["Hf", 0.6309, 0.6977, 0.633], ["O", 0.8363, 0.0297, 0.547], ["O", 0.3642, 0.8763, 0.442], ["O", 0.5251, 0.5648, 0.4792], ["O", 0.3795, 0.3868, 0.4504], ["O", 0.781, 0.8297, 0.82], ["O", 0.2544, 0.0283, 0.9504], ["B", 0.796, 0.2424, 0.7905], ["Hf", 0.3145, 0.4139, 0.7825], ["Hf", 0.6764, 0.4307, 0.5773], ["O", 0.1185, 0.7525, 0.7904], ["Hf", 0.8753, 0.1906, 0.6855], ["O", 0.3532, 0.0398, 0.7829], ["Hf", 0.5851, 0.0777, 0.9166], ["Hf", 0.9266, 0.5231, 0.9031]]}, "structure_after_r2scan": {"lattice_angstrom": [[10.88, 0.0, 0.0], [0.0, 10.88, 0.0], [0.0, 0.0, 31.263]], "sites_fractional": [["Si", 0.9799, 0.9817, 0.4339], ["Si", 0.2736, 0.2854, 0.4388], ["Si", 0.9662, 0.4823, 0.4358], ["Si", 0.2664, 0.7703, 0.4278], ["Si", 0.4683, 0.9846, 0.4378], ["Si", 0.7674, 0.2697, 0.4332], ["Si", 0.4785, 0.4937, 0.4363], ["Si", 0.7698, 0.776, 0.4348], ["Si", 0.1234, 0.3821, 0.3958], ["Si", 0.3716, 0.1339, 0.395], ["Si", 0.1211, 0.8795, 0.3896], ["Si", 0.376, 0.6257, 0.3891], ["Si", 0.6217, 0.3806, 0.3938], ["Si", 0.8751, 0.1269, 0.3917], ["Si", 0.6196, 0.882, 0.3952], ["Si", 0.8678, 0.6262, 0.3915], ["Si", 0.0038, 0.2521, 0.3493], ["Si", 0.2511, 0.0056, 0.3485], ["Si", 0.9984, 0.7485, 0.3478], ["Si", 0.2473, 0.4999, 0.3481], ["Si", 0.5006, 0.2514, 0.3494], ["Si", 0.7485, 0.0007, 0.3489], ["Si", 0.504, 0.7525, 0.3482], ["Si", 0.746, 0.4998, 0.3479], ["Si", 0.125, 0.125, 0.3045], ["Si", 0.375, 0.375, 0.3045], ["Si", 0.125, 0.625, 0.3045], ["Si", 0.375, 0.875, 0.3045], ["Si", 0.625, 0.125, 0.3045], ["Si", 0.875, 0.375, 0.3045], ["Si", 0.625, 0.625, 0.3045], ["Si", 0.875, 0.875, 0.3045], ["Si", 0.0, 0.0, 0.261], ["Si", 0.25, 0.25, 0.261], ["Si", 0.0, 0.5, 0.261], ["Si", 0.25, 0.75, 0.261], ["Si", 0.5, 0.0, 0.261], ["Si", 0.75, 0.25, 0.261], ["Si", 0.5, 0.5, 0.261], ["Si", 0.75, 0.75, 0.261], ["Si", 0.125, 0.375, 0.2175], ["Si", 0.375, 0.125, 0.2175], ["Si", 0.125, 0.875, 0.2175], ["Si", 0.375, 0.625, 0.2175], ["Si", 0.625, 0.375, 0.2175], ["Si", 0.875, 0.125, 0.2175], ["Si", 0.625, 0.875, 0.2175], ["Si", 0.875, 0.625, 0.2175], ["Si", 0.0, 0.25, 0.174], ["Si", 0.25, 0.0, 0.174], ["Si", 0.0, 0.75, 0.174], ["Si", 0.25, 0.5, 0.174], ["Si", 0.5, 0.25, 0.174], ["Si", 0.75, 0.0, 0.174], ["Si", 0.5, 0.75, 0.174], ["Si", 0.75, 0.5, 0.174], ["Si", 0.125, 0.125, 0.1305], ["Si", 0.375, 0.375, 0.1305], ["Si", 0.125, 0.625, 0.1305], ["Si", 0.375, 0.875, 0.1305], ["Si", 0.625, 0.125, 0.1305], ["Si", 0.875, 0.375, 0.1305], ["Si", 0.625, 0.625, 0.1305], ["Si", 0.875, 0.875, 0.1305], ["Si", 0.0052, 0.9959, 0.0853], ["Si", 0.2503, 0.2475, 0.0871], ["Si", 0.003, 0.4998, 0.087], ["Si", 0.2502, 0.7469, 0.086], ["Si", 0.5051, 0.9968, 0.0871], ["Si", 0.7538, 0.2436, 0.0859], ["Si", 0.5074, 0.496, 0.0864], ["Si", 0.747, 0.7491, 0.0865], ["Si", 0.1337, 0.3801, 0.0434], ["Si", 0.3731, 0.1146, 0.0451], ["Si", 0.1266, 0.8677, 0.039], ["Si", 0.3813, 0.6222, 0.0446], ["Si", 0.6295, 0.3661, 0.0409], ["Si", 0.8807, 0.1196, 0.0411], ["Si", 0.6285, 0.8768, 0.0408], ["Si", 0.8693, 0.6183, 0.0442], ["Si", 0.9968, 0.2655, 0.0028], ["Si", 0.2796, 0.9708, 0.9978], ["Si", 0.971, 0.759, 0.0009], ["Si", 0.2856, 0.4786, 0.9996], ["Si", 0.4769, 0.2562, 0.0031], ["Si", 0.778, 0.9756, 0.996], ["Si", 0.4856, 0.7614, 0.0008], ["Si", 0.783, 0.4644, 0.9992], ["O", 0.6883, 0.4827, 0.8533], ["O", 0.5144, 0.1903, 0.9582], ["B", 0.101, 0.6945, 0.9273], ["O", 0.834, 0.8752, 0.7355], ["Hf", 0.8927, 0.6479, 0.5209], ["Hf", 0.8374, 0.7132, 0.7119], ["O", 0.672, 0.2765, 0.7967], ["O", 0.1257, 0.5014, 0.7406], ["O", 0.5484, 0.5909, 0.5813], ["O", 0.3765, 0.1574, 0.5692], ["Hf", 0.2207, 0.2435, 0.5482], ["Hf", 0.46, 0.7213, 0.8272], ["O", 0.928, 0.6028, 0.5799], ["Hf", 0.181, 0.1831, 0.9133], ["Hf", 0.9098, 0.0157, 0.7638], ["O", 0.4256, 0.5121, 0.8269], ["Hf", 0.7574, 0.9406, 0.6029], ["O", 0.8773, 0.8663, 0.9842], ["O", 0.2621, 0.5345, 0.9527], ["Hf", 0.9864, 0.7395, 0.6144], ["O", 0.3683, 0.6908, 0.8855], ["O", 0.8708, 0.3712, 0.4482], ["Hf", 0.3475, 0.8426, 0.6554], ["O", 0.5716, 0.1788, 0.8635], ["Hf", 0.5013, 0.6335, 0.7305], ["O", 0.9682, 0.0568, 0.7074], ["O", 0.8157, 0.7623, 0.6423], ["O", 0.2082, 0.8303, 0.709], ["O", 0.7556, 0.0861, 0.6478], ["Hf", 0.586, 0.6777, 0.525], ["Hf", 0.4283, 0.972, 0.5454], ["O", 0.6034, 0.7102, 0.8638], ["O", 0.4321, 0.7877, 0.5238], ["O", 0.3147, 0.8482, 0.8336], ["O", 0.9326, 0.3518, 0.8874], ["O", 0.0071, 0.6734, 0.9577], ["O", 0.4005, 0.9908, 0.6818], ["Hf", 0.5619, 0.0653, 0.6703], ["B", 0.1266, 0.7873, 0.6805], ["O", 0.3752, 0.36, 0.9912], ["O", 0.7361, 0.5411, 0.5311], ["O", 0.5631, 0.9146, 0.8111], ["B", 0.7806, 0.4577, 0.6657], ["O", 0.3904, 0.8736, 0.5975], ["Hf", 0.3074, 0.887, 0.8978], ["O", 0.5473, 0.2924, 0.5632], ["O", 0.4979, 0.0245, 0.4873], ["O", 0.8842, 0.245, 0.8213], ["O", 0.8973, 0.3713, 0.9875], ["O", 0.8813, 0.8718, 0.4452], ["O", 0.712, 0.5136, 0.6333], ["O", 0.5523, 0.6909, 0.9615], ["O", 0.1383, 0.535, 0.6323], ["O", 0.7412, 0.7333, 0.4855], ["O", 0.9901, 0.5494, 0.4825], ["Hf", 0.7049, 0.163, 0.5365], ["Hf", 0.2034, 0.1309, 0.8114], ["B", 0.4782, 0.2165, 0.5898], ["O", 0.7287, 0.0285, 0.9504], ["O", 0.4919, 0.4577, 0.9025], ["O", 0.0218, 0.7186, 0.6853], ["Hf", 0.0561, 0.468, 0.6837], ["O", 0.8808, 0.526, 0.6808], ["B", 0.9556, 0.2666, 0.8572], ["O", 0.0648, 0.2138, 0.9604], ["O", 0.0126, 0.3015, 0.6733], ["O", 0.7553, 0.3449, 0.6787], ["O", 0.2243, 0.242, 0.4861], ["O", 0.1975, 0.5103, 0.8258], ["O", 0.6121, 0.8915, 0.646], ["Hf", 0.0555, 0.5895, 0.7933], ["O", 0.6657, 0.6592, 0.6978], ["O", 0.8354, 0.1985, 0.7514], ["Hf", 0.2967, 0.5156, 0.8889], ["O", 0.2317, 0.9464, 0.5366], ["O", 0.6865, 0.7848, 0.5721], ["O", 0.6028, 0.6449, 0.784], ["O", 0.0595, 0.1912, 0.8609], ["O", 0.5991, 0.0346, 0.5697], ["B", 0.1922, 0.5179, 0.5924], ["O", 0.4308, 0.2779, 0.8026], ["Hf", 0.5385, 0.1114, 0.7916], ["O", 0.2663, 0.3274, 0.8934], ["Hf", 0.2369, 0.7605, 0.5304], ["O", 0.4059, 0.4843, 0.7338], ["O", 0.0249, 0.025, 0.481], ["O", 0.4781, 0.9415, 0.907], ["Hf", 0.62, 0.5944, 0.9132], ["O", 0.7109, 0.2069, 0.4763], ["O", 0.2134, 0.4021, 0.5768], ["B", 0.6909, 0.9196, 0.8108], ["O", 0.8003, 0.6599, 0.8932], ["O", 0.7335, 0.0353, 0.7987], ["O", 0.2224, 0.62, 0.5698], ["O", 0.1627, 0.7993, 0.925], ["O", 0.8757, 0.6267, 0.7663], ["O", 0.2134, 0.7098, 0.4721], ["Hf", 0.2465, 0.8702, 0.7744], ["O", 0.1885, 0.2808, 0.7798], ["Hf", 0.5511, 0.3675, 0.8468], ["Hf", 0.0242, 0.9883, 0.5427], ["O", 0.9316, 0.5581, 0.8397], ["O", 0.0859, 0.1447, 0.5658], ["O", 0.9471, 0.9145, 0.6008], ["O", 0.092, 0.0051, 0.7859], ["O", 0.2509, 0.0567, 0.8706], ["O", 0.1033, 0.5981, 0.8983], ["O", 0.1605, 0.8055, 0.6379], ["O", 0.3769, 0.8587, 0.9834], ["O", 0.4553, 0.6979, 0.6674], ["Hf", 0.7602, 0.6464, 0.826], ["O", 0.5011, 0.2007, 0.6315], ["O", 0.0349, 0.7851, 0.5393], ["O", 0.5782, 0.1089, 0.7304], ["O", 0.389, 0.7486, 0.762], ["O", 0.7855, 0.2972, 0.5667], ["O", 0.7548, 0.5049, 0.9494], ["Hf", 0.6251, 0.7014, 0.6325], ["O", 0.8329, 0.0353, 0.5471], ["O", 0.3628, 0.8779, 0.4426], ["O", 0.5237, 0.5664, 0.479], ["O", 0.3791, 0.3879, 0.451], ["O", 0.7745, 0.8314, 0.8192], ["O", 0.2517, 0.0309, 0.9504], ["B", 0.7909, 0.245, 0.791], ["Hf", 0.31, 0.4164, 0.7828], ["Hf", 0.6716, 0.4345, 0.5766], ["O", 0.1131, 0.7546, 0.789], ["Hf", 0.8689, 0.1942, 0.6858], ["O", 0.3457, 0.0435, 0.7828], ["Hf", 0.5827, 0.0792, 0.9167], ["Hf", 0.9224, 0.5301, 0.9034]]}, "definitions": "The barrier for holes is the channel's valence edge less the insulator's, and that for electrons is the insulator's conduction edge less the channel's. By our own rule, the glass's valence edge passes over one filled level for every 20 anions, which in oxides usually puts it 0.2 to 0.7 eV under the highest, and with nitrogen can put it further. Its conduction edge passes over up to as many empty levels that are spread over fewer than ten atoms.", "run_times": ["r²SCAN and HSE06 on the channel's crystal in our DFT code (8 atoms): 26 s on 16 vCPUs (Intel Xeon).", "melt, quench and vibrations of the glass with PET-MAD, 6 runs (116 atoms): 1,076 to 4,463 s each on 4 vCPUs (AMD EPYC, Intel Xeon).", "r²SCAN relaxation of the glass in our DFT code, 6 runs (116 atoms): 196 to 1,174 s each on 16 vCPUs (AMD EPYC, Intel Xeon).", "levels of the glass in our DFT code, once with HSE06 and twice with dielectric-dependent PBE0, 6 runs (116 atoms): 834 to 1,668 s each on 16 vCPUs (Intel Xeon).", "melt and quench of the insulator on the channel with PET-MAD, 10 runs (220 atoms): 601 to 1,314 s each on 16 vCPUs (AMD EPYC, Intel Xeon).", "r²SCAN relaxation of the stack in our DFT code, 10 runs (220 atoms): 128 to 435 s each on 16 vCPUs (AMD EPYC, Intel Xeon)."]}